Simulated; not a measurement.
{"formula": "Li4Sc3NpSe8", "space_group": "R-3m", "property": "relaxed structure and formation energy", "method": {"name": "r²SCAN", "program": "dft", "known_error": "On compounds of Pa to Cm in our tests, with or without rVV10, it missed over 50 measured formation enthalpies by 0.07 to 0.08 eV per atom and 147 volumes by 2.2% on average."}, "notes": ["A learned potential took the relaxation's first steps, and DFT finished it. No distortion of lower symmetry was looked for, except any that an order of spins or orbitals brings, so the crystal may be unstable against one.", "The values with spin–orbit coupling rest on a further run, with no atom moved and the spins started along c. All the others leave it out. With Pa to Cm we haven't tested the coupling's effect on the formation energy against measurement, and it can differ much between functionals and between programs.", "The hull is built from a list of measured and predicted phases of these elements, in the same method. Most of those were relaxed by a learned potential and then loosely by DFT, which in a few left the potential's cell as it was.", "In our tests the cohesive energies of 22 transition metals missed by 0.4 eV per atom on average, and a compound carries its elements' errors in proportion.", "In our tests the cohesive energies of Th to Cm missed by up to 1 eV per atom.", "A label such as Li1 counts that element's sites, in the structure's order.", "Our list of phases has no other structure of this formula, so none was compared.", "A partly filled 5f shell has several states in r²SCAN, and a calculation can end in one that is up to 0.1 eV per atom above the lowest, with another gap and another ranking of the magnetic orders.", "The moments on neptunium are the spins alone, without the orbital moment, which opposes the spin and is usually as large or larger. The real moments on neptunium, and their order, may be quite different, or they may vanish.", "Neptunium has no stable isotope, so this crystal is radioactive.", "Whether the band gap is direct is left open, since the calculated cell, of 32 atoms, is nearly 8 copies of a smaller one, whose bands it folds together. r²SCAN puts the filled 5f levels of neptunium too high and the empty ones too low, so the real gap may be much wider than r²SCAN's.", "With spin–orbit coupling a gap in r²SCAN is usually too narrow, so it needn't be nearer the real one than the gap without.", "r²SCAN can choose the wrong magnetic order, or give one to a crystal that really has none."], "caution": "Some of these results are doubtful; see the notes after them.", "structure": {"cell": {"a": 7.895, "c": 19.258}, "sites": [["Li", "3a", 0, 0, 0], ["Li", "9e", 0.5, 0, 0], ["Sc", "9d", 0.5, 0, 0.5], ["Np", "3b", 0, 0, 0.5], ["Se", "6c", 0, 0, 0.2463], ["Se", "18h", 0.1584, 0.8416, 0.0845]], "relaxed_in": "r²SCAN", "before_relaxation": {"source": "a calculated one from the Alexandria database", "space_group": "R-3m", "cell": {"a": 7.855, "c": 19.324}, "sites": [["Li", "3a", 0, 0, 0], ["Li", "9e", 0.5, 0, 0], ["Sc", "9d", 0.5, 0, 0.5], ["Np", "3b", 0, 0, 0.5], ["Se", "6c", 0, 0, 0.247], ["Se", "18h", 0.1605, 0.8395, 0.084]]}}, "values": {"formation_energy_eV_per_atom": -1.792, "energy_above_hull_meV_per_atom": 22, "cohesive_energy_eV_per_atom": 4.48, "band_gap_eV": 0.58, "density_g_per_cm3": 4.94, "volume_Å3_per_atom": 21.66, "magnetic_order": "antiferromagnetic", "kind_of_order_is_decided_in_this_method": true, "net_moment_μB_per_formula_unit": 0.0, "formation_energy_with_spin_orbit_eV_per_atom": -1.78, "band_gap_with_spin_orbit_eV": 0.45, "dimensions_of_bonding": 3, "is_polar": false, "nearest_neighbours_Å": {"Li–Se": 2.71, "Sc–Se": 2.73, "Np–Se": 2.87}, "neighbours": {"Li1": "6 Se at 2.71 Å [LiSe₆ octahedron]", "Li2": "6 Se (2 at 2.83 and 4 at 2.85 Å) [LiSe₆ octahedron, angles 87 to 93°]", "Sc": "6 Se (4 at 2.73 and 2 at 2.75 Å) [ScSe₆ octahedron, angles 87 to 93°]", "Np": "6 Se at 2.87 Å [NpSe₆ octahedron]", "Se1": "3 Sc at 2.75 Å and 3 Li at 2.83 Å", "Se2": "3 Li (1 at 2.71 and 2 at 2.85 Å), 2 Sc at 2.73 Å and 1 Np at 2.87 Å"}, "shortest_distances_of_other_pairs_Å": {"Li–Sc": 3.94, "Li–Np": 3.94, "Li–Li": 3.95, "Sc–Sc": 3.95, "Sc–Np": 3.95}, "lowest_mixture_of_other_formulas": [{"formula": "LiScSe2", "space_group": "R-3m", "share_of_atoms": 0.75, "formation_energy_eV_per_atom": -1.831, "structure_is_by_analogy": true}, {"formula": "Np2Se3", "space_group": "Pnma", "share_of_atoms": 0.156, "formation_energy_eV_per_atom": -1.964, "structure_is_by_analogy": true}, {"formula": "Li2Se", "space_group": "Fm-3m", "share_of_atoms": 0.094, "formation_energy_eV_per_atom": -1.429, "structure_is_from": "the Materials Project"}], "energy_above_that_mixture_meV_per_atom": 22}, "notes_on_the_results": {"notes": ["Through its 6 Se, Li1 shares edges with 6 Li and 6 Sc, and corners with 6 Np. Through its 6 Se, Li2 shares edges with 6 Li, 4 Sc and 2 Np, and corners with 6 Sc. Through its 6 Se, Sc shares edges with 6 Li, 4 Sc and 2 Np, and corners with 6 Li. Through its 6 Se, Np shares edges with 6 Li and 6 Sc, and corners with 6 Li.", "The formation energy is relative to bcc Li, hcp Sc (ferromagnetic in r²SCAN, unlike the real metal; the moments lower that metal by about 40 meV per Sc atom), α-Np and trigonal Se.", "Spin–orbit coupling changes the gap by at most a third, and on average narrows the direct gaps by under a third of the least one, so the bands are taken not to be inverted by it. Its band edges weren't searched for again with spin–orbit coupling, so its gap with that may be too wide.", "A run with spin–orbit coupling can settle in several states, so it was started both afresh and from the saved density of a run without the coupling. The start from the density gives the values with the coupling, since it ended 141 meV per Np atom below the fresh start, which had a gap of 0.12 eV. These starts can't rule out a still lower state. Each run that read the density was on the DFT code, and its time includes a repeat of the run that saved it."]}, "run_times": {"relaxation_and_ground_state": ["The learned potential PET-OMat, first guess at the structure, which DFT may not use (16 atoms): 8 s on 4 vCPUs (AMD EPYC).", "r²SCAN single point, 3 runs (16 atoms, spin-polarised): from 46 s (3×3×3 k-mesh) to 66 s (4×4×4 k-mesh, light settings) on 4 vCPUs (Intel Xeon), summing to 2.6 min.", "r²SCAN single point, 8 runs (spin-polarised): from 20 s (32 atoms, 25 k-points, light settings) to 4.3 min (32 atoms, 64 k-points) on 16 vCPUs (Intel Xeon), summing to 11 min.", "r²SCAN relaxation (16 atoms, 4×4×4 k-mesh, spin-polarised, 6 steps): 89 s on 16 vCPUs (Intel Xeon).", "r²SCAN single point with band energies, 3 runs (32 atoms, spin-polarised): from 66 s (24 k-points, bands at 13 k-points) to 5.3 min (64 k-points, bands at 96 k-points) on 16 vCPUs (Intel Xeon), summing to 8.4 min.", "r²SCAN+SOC single point with band energies, 2 runs (32 atoms, 24 k-points, bands at 13 k-points): 19 to 27 min each on 16 vCPUs (Intel Xeon).", "Together these used 18 vCPU-hours."]}}